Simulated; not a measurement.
{"formula": "Sc3Au2Sn3", "space_group": "P-62m", "property": "Mössbauer parameters", "of": {"nucleus": "197Au"}, "method": {"name": "r²SCAN", "program": "dft", "known_error": "Those of linear gold(I) were 11 to 38% too small, and those of square-planar gold(III) up to 1.9 mm/s off, most of all where the measured one is near zero."}, "notes": ["Spin–orbit coupling is left out, which can move the gradients at and beside Au and Sn. In our tests it moved some heavy elements' by next to nothing, and Bi's in Bi₂Se₃ by over half.", "The line was fitted to shifts from −1.47 to +2.45 mm/s, so one outside that range may be further off."], "values": {"sites": {"Au": {"isomer_shift_mm_per_s": null, "quadrupole_splitting_mm_per_s": 0.85, "Vzz_1e21_V_per_m2": 8.02, "asymmetry": 0, "Vzz_axis": "along c"}}}, "structure": {"cell": {"a": 7.636, "c": 3.378}, "sites": [["Sc", "3f", 0.38, 0, 0], ["Au", "2d", "1/3", "2/3", 0.5], ["Sn", "3g", 0.7455, 0, 0.5]], "relaxed_in": "r²SCAN", "starting_structure": "a calculated one from the Alexandria database"}, "ground_state": {"method": "r²SCAN", "program": "dft", "energy_above_hull_meV_per_atom": 123, "magnetic_order": "none"}, "notes_on_the_results": {"notes": ["The parameters are for atoms at rest. Velocities are for the γ ray of 77.3 keV. The splitting has the sign of eQVzz, for the ground level's tabulated quadrupole moment Q of +547 mb (Stone, IAEA, INDC(NDS)-0833, 2021).", "At Au the isomer shift comes out as +4.79 mm/s.", "By Löwdin's projections in the DFT code, Au's d orbitals hold 9.59 electrons, and dxy + dx²−y² − (dxz + dyz)/2 − dz² is −0.05, with z along the axis of Vzz. These counts move charge from anions to cations, so they compare only between sites with like neighbours, and to about 0.03 electron. A positive imbalance makes Vzz more positive, but uneven p orbitals, which aren't counted, often outweigh it.", "The isomer shift is against a source in Pt, from the density at the nucleus by a straight line that is fitted to the measured shifts of 12 sites. It misses those by nearly a fifth of their range, so the shift isn't given as a value."]}, "run_times": {"this_property": ["r²SCAN single point with electric field gradients (8 atoms, 2,904 k-points): 70 s on 4 vCPUs (Intel Xeon).", "r²SCAN single point with electric field gradients on a coarser k-mesh as a check (8 atoms, 1,539 k-points): 1.7 min on 4 vCPUs (Intel Xeon).", "r²SCAN single point (8 atoms, 735 k-points): 33 s on 4 vCPUs (AMD EPYC).", "Together these used 14 vCPU-minutes."]}}